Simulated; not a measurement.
{"formula": "PaHI6", "space_group": "C2/m", "property": "spin–orbit splittings at the band edges", "method": {"name": "r²SCAN with spin–orbit coupling", "program": "dft", "known_error": "In our tests on 11 semiconductors with no atom heavier than tellurium, r²SCAN's split-off energies were typically 5% under the measured ones (in Carrier and Wei, arXiv:cond-mat/0403409), while its gaps are usually too narrow, and its spin splittings have had only one test against measurement (Sakano et al., arXiv:1205.3005)."}, "notes": ["The bands, and so the gap, were made self-consistent with spin–orbit coupling, with no atom moved.", "The crystal has an inversion, which with time reversal keeps every level twofold, so no band's spins are split.", "Coordinates of k are in the reciprocal axes of the conventional cell.", "The remaining notes are on the crystal's structure and ground state.", "Few compounds of Pa have been made, so a missing competing phase is likelier than usual.", "Where empty 5f levels set the gap, that in r²SCAN+rVV10 can be far narrower than a hybrid functional's, and we haven't tested it against measurement.", "With spin–orbit coupling a gap in r²SCAN+rVV10 is usually too narrow, so it needn't be nearer the real one than the gap without."], "structure": {"cell": {"a": 7.428, "b": 12.627, "c": 7.402, "beta": 112.91}, "sites": [["Pa", "2a", 0, 0, 0], ["H", "2c", 0, 0, 0.5], ["I", "4i", 0.2306, 0, 0.7363], ["I", "8j", 0.2534, 0.1619, 0.2471]], "relaxed_in": "r²SCAN+rVV10", "starting_structure": "a calculated one from the Alexandria database"}, "values": {"r²SCAN_gap_without_the_coupling_eV": 1.28, "r²SCAN_gap_with_the_coupling_eV": 1.12, "valence_top_at": "zone-boundary point k = (0, 1, 0)", "conduction_bottom_at": "zone-boundary point k = (0, 0, 0.5)", "valence_spin_splitting_meV": 0, "valence_spin_splitting_coefficient_α_eV_Å": 0, "conduction_spin_splitting_meV": 0, "conduction_spin_splitting_coefficient_α_eV_Å": 0}, "ground_state": {"method": "r²SCAN+rVV10", "program": "dft", "energy_above_hull_meV_per_atom": 17, "magnetic_order": "none"}, "notes_on_the_results": {"notes": ["Without the coupling, neither edge is a threefold level that lies clear of the other bands, so no split-off energy is given."]}, "run_times": {"this_property": ["r²SCAN single point, 2 runs (8 atoms): 14 s (36 k-points) and 24 s (5×5×5 k-mesh) on 4 vCPUs (Intel Xeon).", "r²SCAN single point with band energies, 2 runs (8 atoms, 36 k-points): 17 s (bands at 29 k-points) and 30 s (bands at 78 k-points) on 4 vCPUs (Intel Xeon).", "r²SCAN+SOC single point with band energies (8 atoms, 36 k-points, with a search for the band edges over many further k-points): 17 s on 16 vCPUs (Intel Xeon).", "Together these used 10 vCPU-minutes."]}}